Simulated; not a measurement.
{"formula": "Zr6RhPt", "space_group": "R-3", "property": "orbital make-up of the electronic states", "method": {"name": "r²SCAN, with Löwdin's projections of the states", "program": "our DFT code", "known_error": "In our tests on 61 crystals, our DFT code and VASP agreed within 0.05 eV on a centre and 1 point on a share nine times in ten, but another choice of orbitals often changes a share by 10 to 60% of itself, and typically moves a centre by 0.1 eV, or by 0.3 for an early metal's d and 0.7 for a metal's p."}, "notes": ["Our DFT code projects the states on free atoms' orbitals, made orthogonal by Löwdin's method, and our own script averages over energy, so counts and shares are approximate.", "A shell's centre is the mean energy of the middle 80% of its filled states, over all its element's atoms, and its marks are the means around their 10% and 90% points. Its count includes its share of the bonds, so a formally empty shell has one too.", "Energies are from the Fermi level, and states are counted down to −12 eV, or −17 for Zr 4d. A shell may have gaps between its marks, so its centre is a mean and needn't be a level. Weight in a distant band can pull a mark far out, and the centre too.", "Densities of states are of both spins, and are converged to about 5%, except beside narrow peaks and in dips. Those at the Fermi level are averaged over about 0.1 eV, so beside a steep edge they take in its tail.", "The rest of the states lies in shells that aren't named, such as most elements' outer s, or in no orbital, as between the atoms. Most metals' empty p shells aren't projected on, so their neighbours' counts and shares take in part of that weight.", "These states are calculated without spin–orbit coupling, which would split Pt 5d."], "structure": {"cell": {"a": 7.608, "c": 9.607}, "sites": [["Zr", "18f", 0.0009, 0.2565, 0.7485], ["Rh", "3a", 0, 0, 0], ["Pt", "3b", 0, 0, 0.5]], "relaxed_in": "r²SCAN", "starting_structure": "a calculated one from the Alexandria database"}, "values": {"filled_shells": {"Zr 4d": {"electrons_per_atom": 3.1, "centre_eV": -1.49, "lower_mark_eV": -3.8, "upper_mark_eV": -0.3}, "Rh 4d": {"electrons_per_atom": 8.2, "centre_eV": -2.54, "lower_mark_eV": -3.2, "upper_mark_eV": -1.2}, "Pt 5d": {"electrons_per_atom": 8.8, "centre_eV": -3.69, "lower_mark_eV": -4.1, "upper_mark_eV": -2.3}}, "states_at_the_fermi_level_per_eV_per_atom": 1.12, "mean_states_per_eV_per_atom_in_ranges_from_the_fermi_level": {"−1.5 to 0 eV": 1.22, "−0.3 to 0 eV": 1.23, "0 to 0.3 eV": 1.03, "0 to 1.5 eV": 0.91}, "shares_at_the_fermi_level_percent": {"Zr 4d": 76, "Rh 4d": 6, "Pt 5d": 3, "the rest": 16}, "states_at_the_fermi_level_per_eV_per_atom_of_its_element": {"Zr 4d": 1.13, "Rh 4d": 0.52, "Pt 5d": 0.25}}, "ground_state": {"method": "r²SCAN", "program": "our DFT code", "energy_above_hull_meV_per_atom": 74, "magnetic_order": "none"}, "notes_on_the_results": {"notes": ["Within 1.5 eV of the Fermi level the density of states, per eV and atom and averaged over about 0.1 eV, is highest (1.76) at −0.75 eV. It stays above half of that from −1.18 to +0.28 eV. Within 1.5 eV of the Fermi level it is lowest (0.39) at the lower end of that range."]}, "run_times": {"this_property": ["Our DFT code, r²SCAN single point with density of states (8 atoms, 7×7×7 k-mesh, 12×12×12 k-mesh for the density of states): 13 s on 16 vCPUs (AMD EPYC)."]}}